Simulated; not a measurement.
{"formula": "Cu2ZnGeSe4", "space_group": "I-4", "property": "the band gap in the modified Becke–Johnson potential, a semilocal stand-in for a hybrid", "method": {"name": "the mBJ potential, starting from the crystal as relaxed in r²SCAN", "program": "VASP 6.6.1", "run_in": "mBJ", "in_general": "Tran and Blaha's potential (2009) is made for gaps. It is self-consistent on the ground state's structure and magnetic order, without spin–orbit coupling. In our tests against measured gaps, it erred by 0.2 eV without bias for 29 common s–p semiconductors, where r²SCAN was 0.55 too low. mBJ averaged 0.7 too low for wide-gap insulators, 0.4 for empty d shells and 1.3 for copper(I). Open d shells can be far off. VASP gives the potential and its levels, and our own scripts find the band edges.", "caveats": ["The authors of mBJ fitted its two parameters to the measured band gaps of 23 solids, and this crystal may have been among them."]}, "structure": {"cell": {"a": 5.599, "c": 11.109}, "sites": [["Cu", "2a", 0, 0, 0], ["Cu", "2c", 0, 0.5, 0.25], ["Zn", "2b", 0, 0, 0.5], ["Ge", "2d", 0, 0.5, 0.75], ["Se", "8g", 0.2462, 0.2452, 0.1256]], "relaxed_in": "r²SCAN", "starting_structure": "a calculated one from the Open Quantum Materials Database"}, "values": {"band_gap_in_mBJ_in_eV": 0.68, "excess_of_the_least_direct_gap_over_the_band_gap_in_mBJ_in_eV": 0}, "notes_on_the_results": {"notes": ["Band gap in mBJ, by VASP, on the structure that r²SCAN gave: 0.68 eV, direct, at Γ.", "The potential's strength c, which follows from the cell's mean of |∇ρ|/ρ, is 1.27. Becke and Johnson's own potential has c = 1.", "Band gap in r²SCAN itself, by our DFT code in the ground state: 0.31 eV, direct, at Γ."]}, "run_times": {"this_calculation": ["VASP, mBJ ground state and band-edge search (8 atoms, 128 k-points): 2.9 min on 16 vCPUs (Intel Xeon)."]}}